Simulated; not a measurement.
{"material": "amorphous Sc₀.₇Zr₀.₃O₁.₆₅ on Si", "family": "amorphous insulators on silicon, germanium and other cubic channels", "design": {"channel": "Si", "host": "Sc", "guest": "Zr", "share": 0.3, "nitrogen": 0}, "what": "one cell of amorphous Sc₀.₇Zr₀.₃O₁.₆₅", "formula": "Sc28Zr12O66", "method": "Quenched from the melt with the learned potential PET-MAD, which also gave the vibrations, and relaxed with its cell in r²SCAN (our DFT code). The gap with vibrations is from one snapshot, so its difference from the gap at rest is noisy. A gap is at Γ. It passes over one filled level for every 20 anions, and up to as many empty ones that are spread over fewer than ten atoms. The optical permittivity is from r²SCAN in VASP.", "check_against_measurements": {"summary": "This method failed its check, against internal photoemission from one group on 12 channels and photoemission from seven groups on silicon. Between channels, a change in the insulator's conduction edge over the channel's valence edge was 0.68 eV off (root mean square), where 0.5 was allowed and predicting no change gives 0.70. A change of insulator was 0.69 eV off for electrons, against 0.64, and 0.87 for holes, against 0.92. Without silica, both were about twice as far off as predicting no change. Against internal photoemission, the conduction edges of insulators other than silica lay 0.5 eV too low on silicon, on average, and 0.5 eV too high on germanium. Barriers for holes were 0.7 eV too high on average, and Al₂O₃'s and HfO₂'s on silicon 0.9 to 2.3 eV too high. Nine of the alloy channels weren't compared, SiGe among them. The channel's gap, which the barrier for electrons subtracts, is unchecked, as are the density, the permittivity and the bonds.", "properties": {}}, "caveats": ["By our own rule, a cell is partly crystallised if its cations' strongest Bragg peak is over half a perfect crystal's. Glassy ones have 0.15 to 0.4 of it, and some lie between.", "The hybrid's gaps of these glasses can miss those of real films by about 2 eV either way. Silica's is 9.9 eV against a measured 8.9 (Afanas'ev and Stesmans, 2000)."], "quench_ps": 14.1, "partly_crystallised": false, "density_g_cm3": 4.01, "optical_permittivity_zz": 4.078, "gap_ev": {"r2scan": 4.21, "hse06": 5.397, "dielectric_dependent_pbe0": 6.115, "dielectric_dependent_pbe0_with_vibrations": 5.922}, "cations": {"Sc": {"anions_around": 5.75, "median_bond_angstrom": 2.122}, "Zr": {"anions_around": 6.25, "median_bond_angstrom": 2.127}}, "largest_force_left_ev_angstrom": 0.016, "structure_from_learned_potential": {"lattice_angstrom": [[11.198, 0.0, 0.0], [0.0, 11.198, 0.0], [0.0, 0.0, 11.198]], "sites_fractional": [["O", 0.9149, 0.1232, 0.7981], ["Zr", 0.5058, 0.964, 0.7397], ["O", 0.3746, 0.0895, 0.7152], ["O", 0.8466, 0.2046, 0.2599], ["Sc", 0.2915, 0.21, 0.6216], ["Sc", 0.1731, 0.5149, 0.6698], ["Sc", 0.5859, 0.8161, 0.2545], ["Sc", 0.5993, 0.3207, 0.0392], ["Sc", 0.793, 0.9434, 0.5606], ["Sc", 0.6825, 0.1067, 0.2695], ["O", 0.1339, 0.3603, 0.0749], ["O", 0.756, 0.6891, 0.9735], ["O", 0.7541, 0.7741, 0.5047], ["O", 0.818, 0.5844, 0.7774], ["O", 0.2734, 0.1725, 0.0843], ["O", 0.5165, 0.0017, 0.9036], ["O", 0.4447, 0.6579, 0.8928], ["Sc", 0.7761, 0.5454, 0.0981], ["O", 0.6251, 0.9531, 0.3783], ["O", 0.6021, 0.5182, 0.073], ["O", 0.2038, 0.6974, 0.3436], ["O", 0.6507, 0.0373, 0.6292], ["O", 0.3456, 0.524, 0.7358], ["Sc", 0.2689, 0.0692, 0.2315], ["O", 0.7777, 0.9961, 0.1589], ["O", 0.2786, 0.2859, 0.3155], ["O", 0.0008, 0.3736, 0.3205], ["O", 0.3499, 0.8664, 0.79], ["O", 0.1318, 0.1832, 0.5296], ["O", 0.9722, 0.201, 0.0382], ["O", 0.7801, 0.9125, 0.905], ["O", 0.1533, 0.0063, 0.9437], ["Sc", 0.569, 0.6919, 0.006], ["Zr", 0.0362, 0.7669, 0.3131], ["Zr", 0.7748, 0.628, 0.3823], ["Zr", 0.1204, 0.8382, 0.0255], ["O", 0.3834, 0.3912, 0.9806], ["O", 0.959, 0.9346, 0.319], ["O", 0.964, 0.9492, 0.0364], ["Zr", 0.965, 0.3595, 0.1416], ["O", 0.786, 0.3612, 0.05], ["Sc", 0.141, 0.3354, 0.4242], ["Zr", 0.9879, 0.2137, 0.6594], ["O", 0.3311, 0.529, 0.2062], ["O", 0.9504, 0.5176, 0.0486], ["O", 0.2781, 0.3848, 0.5611], ["O", 0.5921, 0.6641, 0.367], ["Sc", 0.4518, 0.0057, 0.4337], ["Sc", 0.9522, 0.956, 0.841], ["O", 0.5988, 0.7965, 0.7239], ["Zr", 0.3107, 0.7179, 0.2001], ["Sc", 0.643, 0.2165, 0.5837], ["Sc", 0.2764, 0.8091, 0.473], ["O", 0.5655, 0.3498, 0.664], ["O", 0.4845, 0.4404, 0.4131], ["Sc", 0.1442, 0.1991, 0.9634], ["Zr", 0.074, 0.0234, 0.4402], ["O", 0.6115, 0.1621, 0.1225], ["Sc", 0.2367, 0.0013, 0.7893], ["O", 0.4837, 0.6928, 0.1619], ["O", 0.775, 0.4928, 0.5031], ["Sc", 0.5121, 0.5226, 0.247], ["Zr", 0.8795, 0.474, 0.6475], ["O", 0.025, 0.7673, 0.8726], ["O", 0.6742, 0.2055, 0.9066], ["O", 0.7717, 0.4744, 0.2686], ["Sc", 0.9458, 0.0694, 0.1822], ["Sc", 0.7596, 0.7568, 0.7932], ["O", 0.1632, 0.201, 0.7728], ["O", 0.8776, 0.8561, 0.6944], ["Sc", 0.3108, 0.5391, 0.9188], ["O", 0.0124, 0.6047, 0.6708], ["O", 0.1433, 0.5146, 0.8481], ["Sc", 0.6522, 0.0394, 0.9964], ["Sc", 0.3988, 0.7071, 0.7249], ["Zr", 0.8191, 0.8356, 0.0776], ["Sc", 0.8398, 0.2541, 0.9072], ["Sc", 0.0596, 0.7805, 0.6587], ["Sc", 0.461, 0.2678, 0.3564], ["O", 0.2358, 0.694, 0.0331], ["O", 0.4342, 0.8715, 0.5658], ["O", 0.0424, 0.3914, 0.5841], ["O", 0.7625, 0.7178, 0.2141], ["Sc", 0.8138, 0.3367, 0.3875], ["O", 0.9214, 0.3576, 0.785], ["O", 0.4903, 0.3473, 0.1933], ["Sc", 0.5755, 0.7642, 0.5227], ["O", 0.4951, 0.6276, 0.5911], ["O", 0.8266, 0.2813, 0.5782], ["O", 0.4401, 0.0964, 0.2832], ["O", 0.6541, 0.2369, 0.4017], ["Sc", 0.9856, 0.5856, 0.8808], ["O", 0.447, 0.1782, 0.5155], ["O", 0.0975, 0.1138, 0.2818], ["O", 0.2134, 0.8886, 0.177], ["O", 0.951, 0.6439, 0.3914], ["Zr", 0.4523, 0.4567, 0.5887], ["O", 0.0884, 0.8428, 0.4864], ["O", 0.9951, 0.7537, 0.136], ["Zr", 0.3067, 0.3536, 0.1392], ["O", 0.2309, 0.7027, 0.6249], ["O", 0.4098, 0.8281, 0.3327], ["O", 0.0939, 0.9504, 0.7062], ["O", 0.2595, 0.9924, 0.4265], ["O", 0.6201, 0.8584, 0.0801], ["O", 0.9265, 0.0664, 0.5426]]}, "structure_after_r2scan": {"lattice_angstrom": [[11.279, -0.034, -0.026], [-0.034, 11.145, -0.18], [-0.026, -0.18, 11.233]], "sites_fractional": [["O", 0.9218, 0.1235, 0.8037], ["Zr", 0.5065, 0.9664, 0.7369], ["O", 0.3762, 0.0908, 0.7136], ["O", 0.8465, 0.2048, 0.2635], ["Sc", 0.2908, 0.2145, 0.6303], ["Sc", 0.1707, 0.5125, 0.6637], ["Sc", 0.5906, 0.8151, 0.254], ["Sc", 0.6076, 0.3136, 0.0456], ["Sc", 0.792, 0.9447, 0.5715], ["Sc", 0.6864, 0.1043, 0.274], ["O", 0.1271, 0.363, 0.0846], ["O", 0.7561, 0.6869, 0.9727], ["O", 0.7518, 0.7795, 0.4999], ["O", 0.8182, 0.5869, 0.7726], ["O", 0.264, 0.1722, 0.0842], ["O", 0.5206, 0.9985, 0.9027], ["O", 0.447, 0.6588, 0.8891], ["Sc", 0.7772, 0.5473, 0.097], ["O", 0.6216, 0.9569, 0.3761], ["O", 0.6034, 0.5158, 0.075], ["O", 0.2039, 0.7024, 0.3359], ["O", 0.6494, 0.0429, 0.6314], ["O", 0.3426, 0.5246, 0.7312], ["Sc", 0.2651, 0.0796, 0.2352], ["O", 0.7832, 0.9923, 0.1669], ["O", 0.2817, 0.2798, 0.31], ["O", 0.0026, 0.3723, 0.3266], ["O", 0.3498, 0.8691, 0.7874], ["O", 0.1357, 0.1753, 0.5413], ["O", 0.9689, 0.2021, 0.0449], ["O", 0.7856, 0.9123, 0.9101], ["O", 0.1441, 0.0056, 0.9374], ["Sc", 0.5704, 0.6876, 0.0048], ["Zr", 0.0371, 0.7648, 0.31], ["Zr", 0.7776, 0.628, 0.3815], ["Zr", 0.1213, 0.8401, 0.0252], ["O", 0.3606, 0.3921, 0.9757], ["O", 0.9696, 0.9357, 0.3164], ["O", 0.9675, 0.9503, 0.0435], ["Zr", 0.9584, 0.3645, 0.1489], ["O", 0.7846, 0.359, 0.054], ["Sc", 0.1389, 0.309, 0.4149], ["Zr", 0.9891, 0.2137, 0.6634], ["O", 0.3295, 0.5337, 0.2058], ["O", 0.9466, 0.5152, 0.0428], ["O", 0.2753, 0.3811, 0.5562], ["O", 0.5953, 0.6607, 0.362], ["Sc", 0.4487, 0.0058, 0.4322], ["Sc", 0.959, 0.9561, 0.8457], ["O", 0.6031, 0.8001, 0.7168], ["Zr", 0.3129, 0.725, 0.1966], ["Sc", 0.6381, 0.2201, 0.58], ["Sc", 0.2763, 0.8073, 0.4738], ["O", 0.5668, 0.3594, 0.6589], ["O", 0.4817, 0.4415, 0.4078], ["Sc", 0.1371, 0.2012, 0.9658], ["Zr", 0.0758, 0.0181, 0.4494], ["O", 0.6146, 0.1572, 0.1284], ["Sc", 0.2377, 0.0035, 0.7884], ["O", 0.4837, 0.6943, 0.1582], ["O", 0.7769, 0.4946, 0.5001], ["Sc", 0.5065, 0.5251, 0.2447], ["Zr", 0.8782, 0.4694, 0.6462], ["O", 0.0259, 0.7671, 0.8723], ["O", 0.6771, 0.2003, 0.9117], ["O", 0.7948, 0.4734, 0.2638], ["Sc", 0.9486, 0.072, 0.189], ["Sc", 0.7594, 0.7578, 0.7943], ["O", 0.1646, 0.2028, 0.7771], ["O", 0.8781, 0.8549, 0.6978], ["Sc", 0.3058, 0.5433, 0.9141], ["O", 0.0115, 0.6008, 0.668], ["O", 0.1413, 0.5159, 0.8426], ["Sc", 0.6547, 0.0323, 0.9991], ["Sc", 0.3962, 0.707, 0.7234], ["Zr", 0.8239, 0.8341, 0.0791], ["Sc", 0.8412, 0.2534, 0.9096], ["Sc", 0.058, 0.7762, 0.6554], ["Sc", 0.4632, 0.2668, 0.3498], ["O", 0.2374, 0.6965, 0.0297], ["O", 0.435, 0.8738, 0.5648], ["O", 0.0403, 0.3827, 0.5877], ["O", 0.7657, 0.717, 0.2142], ["Sc", 0.8163, 0.3376, 0.3905], ["O", 0.9176, 0.3593, 0.7881], ["O", 0.485, 0.3471, 0.187], ["Sc", 0.5732, 0.7639, 0.5198], ["O", 0.4868, 0.63, 0.5839], ["O", 0.8247, 0.2813, 0.5777], ["O", 0.4356, 0.0923, 0.2817], ["O", 0.6535, 0.2417, 0.3994], ["Sc", 0.984, 0.583, 0.8784], ["O", 0.4479, 0.1834, 0.5131], ["O", 0.0956, 0.1291, 0.303], ["O", 0.2173, 0.8961, 0.1739], ["O", 0.951, 0.6487, 0.3935], ["Zr", 0.4481, 0.4567, 0.5826], ["O", 0.0886, 0.8383, 0.4866], ["O", 0.9981, 0.7519, 0.1325], ["Zr", 0.3012, 0.3584, 0.1369], ["O", 0.229, 0.7013, 0.6221], ["O", 0.4125, 0.8258, 0.3352], ["O", 0.0959, 0.9482, 0.7039], ["O", 0.259, 0.9891, 0.4285], ["O", 0.6241, 0.8565, 0.081], ["O", 0.927, 0.0639, 0.5477]]}, "run_times": ["r²SCAN and HSE06 on the channel's crystal in our DFT code (8 atoms): 26 s on 16 vCPUs (Intel Xeon).", "melt, quench and vibrations of the glass with PET-MAD, 6 runs (106 atoms): 1,448 to 1,593 s each on 4 vCPUs (AMD EPYC, Intel Xeon).", "r²SCAN relaxation of the glass in our DFT code, 6 runs (106 atoms): 140 to 406 s each on 16 vCPUs (AMD EPYC, Intel Xeon).", "levels of the glass in our DFT code, once with HSE06 and twice with dielectric-dependent PBE0, 6 runs (106 atoms): 230 to 471 s each on 16 vCPUs (AMD EPYC, Intel Xeon).", "melt and quench of the insulator on the channel with PET-MAD, 10 runs (218 atoms): 555 to 1,508 s each on 16 vCPUs (AMD EPYC, Intel Xeon).", "r²SCAN relaxation of the stack in our DFT code, 10 runs (218 atoms): 106 to 323 s each on 16 vCPUs (AMD EPYC, Intel Xeon)."]}